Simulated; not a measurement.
{"material": "ScCuSi", "space_group": "Pnma (62)", "method": "Plane-wave PAW DFT in our DFT code, on a perfect, fully ordered crystal, which may really be disordered, or stable only at another pressure or temperature. The main method, r²SCAN, relaxed it at 0 K within its space group, and searched its primitive cell for a lower electronic or magnetic state. Its Fermi surface is in r²SCAN, PBEsol, LAK (the meta-GGA of Lebeda, Aschebrock and Kümmel) and HSE06, all from that structure and any moments, with no further search. Spin–orbit coupling is left out unless it's named. The interpolated bands were cut into sheets at a row of energies, for a thermal mean at 295 K, and Chambers's formula was summed over the electrons' semiclassical orbits on them, without magnetic breakdown. Except in any section on phonons, the scattering isn't calculated. Every state is assumed to have either the same mean free path λ or the same relaxation time, whose size then cancels from the weak-field Hall coefficient.", "definitions": "The Hall tensor R is that of E = (R B) × J, and is negative for electrons. Its mean is a third of its trace. The Hall density is 1/|eR|, from that mean, and counts the carriers only for a single round pocket. ρλ is the resistivity times an equal path, and its mean is that of the mean conductivity. The Hall mobility is the size of the mean R over the mean resistivity, so in an anisotropic metal it mixes directions. It's left out where the anisotropy is extreme, or puts it above the mobility for every choice of axes. The ballistic conductance is per area of the named plane. x lies along a, y in the plane of a and b, and z at right angles to both.", "tests": "Our tests, as shares of a Hall tensor's largest component (or of 0.5e-10 m³/C, if that is more), for assumed scattering: in the main method, finer meshes and sheets moved about 4,000 metals' tensors at 0 K by a median 0.3%, about one in 100 by over 10%, and the worst by 56%. Our own sum over the triangles stands in for the orbits where the usual sheets failed, where ρλ differs over tenfold between directions, or where the tensors at 0 and 295 K lie very far apart. In PBEsol, VASP with BoltzTraP2 repeated 131 cells of up to 8 atoms within a median 2.5% for equal paths and 5% for equal times, though a tenth were over about 20% off, and the worst 73%. The finer settings moved the mean transverse magnetoresistance at 100 T nm by a median 0.3% of itself and up to 20%, where it's over 0.001%. HSE06's k-mesh is twice as coarse as the others', and neither it nor the phonons' meshes were tested.", "lab_check": "Our Hall coefficients missed their lab check, which was fixed beforehand for equal paths. In 15 nonmagnetic compounds at room temperature, two of them silicides and none an aluminide, the main method's differed from the measured ones by a median 59%, with one sign wrong, and 5 of 14 elements' signs were wrong too. For equal times the compounds' differed by 57%, with no sign wrong. With the phonons' own scattering they differed by 39%, with no sign wrong, in the 14 that gave a value. Most of the measurements are of films or were read off figures, and three doubtful ones were left out. Other studies of three of our worst misses, which we looked for only afterwards, differ from those used by up to tenfold and lie nearer to ours, so these figures may overstate our errors up to twofold.", "series": ["Crystals in Pnma with 4 Cu, 4 Si and 4 X in the primitive cell: Hall coefficients", "Crystals in Pnma with 4 Sc, 4 Si and 4 X in the primitive cell: Hall coefficients"], "doubts": ["Some of these results are doubtful; see the notes after them."], "with_the_phonons'_scattering": "Its phonons weren't calculated, so its stability is unchecked too.", "Hall_coefficient_at_295_K_for_assumed_scattering_1e-10_m3_C": {"r²SCAN": {"equal_mean_free_paths": {"field along a": 4.7, "field along b": -1.95, "field along c": 13.3, "mean": 5.34}, "equal_relaxation_times": {"field along a": 8.22, "field along b": -2.71, "field along c": 15.0, "mean": 6.83}}, "PBEsol": {"equal_mean_free_paths": {"field along a": 3.89, "field along b": -1.75, "field along c": 12.0, "mean": 4.7}, "equal_relaxation_times": {"field along a": 4.99, "field along b": -2.79, "field along c": 11.5, "mean": 4.55}}, "LAK": {"equal_mean_free_paths": {"field along a": 4.82, "field along b": -2.0, "field along c": 14.8, "mean": 5.89}, "equal_relaxation_times": {"field along a": 9.7, "field along b": -1.74, "field along c": 18.1, "mean": 8.69}}, "HSE06": {"equal_mean_free_paths": {"field along a": 2.73, "field along b": -3.23, "field along c": 27.1, "mean": 8.87}, "equal_relaxation_times": {"field along a": 11.8, "field along b": -0.122, "field along c": 32.8, "mean": 14.8}}}, "its_mean_for_equal_paths": {"sign": "All 4 methods with a value have it positive, though they share that assumption.", "range_across_methods_1e-10_m3_C": 4.17, "as_percent_of_their_mean_size": 67.0}, "from_that_mean": {"r²SCAN": {"sign": "as of holes", "Hall_density_1e22_per_cm3": 1.17, "Hall_density_per_atom": 0.182, "Hall_mobility_for_each_nm_of_path_cm2_V_s": 1.56}, "PBEsol": {"sign": "as of holes", "Hall_density_1e22_per_cm3": 1.33, "Hall_density_per_atom": 0.206, "Hall_mobility_for_each_nm_of_path_cm2_V_s": 1.57}, "LAK": {"sign": "as of holes", "Hall_density_1e22_per_cm3": 1.06, "Hall_density_per_atom": 0.165, "Hall_mobility_for_each_nm_of_path_cm2_V_s": 1.64}, "HSE06": {"sign": "as of holes", "Hall_density_1e22_per_cm3": 0.704, "Hall_density_per_atom": 0.109, "Hall_mobility_for_each_nm_of_path_cm2_V_s": 1.96}}, "by_band_in_r²SCAN_for_equal_paths": {"about": "The bands near the Fermi level, upwards in energy, but for those with next to no part. Two that a screw axis sticks together on a face of the zone count as one.", "bands": [{"percent_of_the_conductivity": 4.8, "part_of_the_mean_Hall_coefficient_1e-10_m3_C": 2.75}, {"percent_of_the_conductivity": 49.8, "part_of_the_mean_Hall_coefficient_1e-10_m3_C": 12.2}, {"percent_of_the_conductivity": 45.4, "part_of_the_mean_Hall_coefficient_1e-10_m3_C": -9.62}]}, "magnetoresistance": {"about": "The rise of the resistivity in a field, in % and to no finer than 0.001, for equal paths. It depends only on the field times the path. A mean is over fields and currents along x, y and z. These values have no lab check.", "transverse_mean": {"r²SCAN": {"100 T nm": 2.6, "1000 T nm": 59.0}, "PBEsol": {"100 T nm": 2.5, "1000 T nm": 56.0}, "LAK": {"100 T nm": 2.7, "1000 T nm": 62.0}, "HSE06": {"100 T nm": 3.2, "1000 T nm": 72.0}}, "longitudinal_mean": {"r²SCAN": {"100 T nm": 0.76, "1000 T nm": 10.0}, "PBEsol": {"100 T nm": 0.73, "1000 T nm": 10.0}, "LAK": {"100 T nm": 0.78, "1000 T nm": 10.0}, "HSE06": {"100 T nm": 0.83, "1000 T nm": 11.0}}, "in_r²SCAN_at_100_T_nm": {"field along x": {"current along x": 1.0, "current along y": 5.1, "current along z": 2.1}, "field along y": {"current along x": 2.1, "current along y": 0.67, "current along z": 1.1}, "field along z": {"current along x": 2.5, "current along y": 2.9, "current along z": 0.62}}}, "Fermi_surface": {"r²SCAN": {"rho_lambda_1e-16_ohm_m2": {"along a": 54.5, "along b": 28.8, "along c": 28.7, "mean": 34.1}, "mean_speed_1e5_m_s": 3.16, "ballistic_conductance_1e15_S_m2": {"(001)": 0.244, "(100)": 0.156, "(010)": 0.246, "(110)": 0.229, "(101)": 0.208, "(011)": 0.241, "(111)": 0.229}}, "PBEsol": {"rho_lambda_1e-16_ohm_m2": {"along a": 46.8, "along b": 25.8, "along c": 24.9, "mean": 29.9}, "mean_speed_1e5_m_s": 3.05, "ballistic_conductance_1e15_S_m2": {"(001)": 0.28, "(100)": 0.181, "(010)": 0.277, "(110)": 0.259, "(101)": 0.24, "(011)": 0.273, "(111)": 0.259}}, "LAK": {"rho_lambda_1e-16_ohm_m2": {"along a": 58.1, "along b": 30.3, "along c": 30.1, "mean": 35.9}, "mean_speed_1e5_m_s": 3.18, "ballistic_conductance_1e15_S_m2": {"(001)": 0.232, "(100)": 0.147, "(010)": 0.234, "(110)": 0.217, "(101)": 0.198, "(011)": 0.229, "(111)": 0.217}}, "HSE06": {"rho_lambda_1e-16_ohm_m2": {"along a": 71.4, "along b": 38.5, "along c": 37.9, "mean": 45.2}, "mean_speed_1e5_m_s": 3.7, "ballistic_conductance_1e15_S_m2": {"(001)": 0.183, "(100)": 0.119, "(010)": 0.184, "(110)": 0.172, "(101)": 0.158, "(011)": 0.182, "(111)": 0.172}}}, "at_0_K": {"Hall_coefficient_1e-10_m3_C": {"r²SCAN": {"equal_mean_free_paths": {"field along a": 7.06, "field along b": -2.04, "field along c": 14.8, "mean": 6.61}, "equal_relaxation_times": {"field along a": 11.4, "field along b": -2.74, "field along c": 15.9, "mean": 8.18}}, "HSE06": {"equal_mean_free_paths": {"field along a": 3.77, "field along b": -2.76, "field along c": 33.9, "mean": 11.6}, "equal_relaxation_times": {"field along a": 15.0, "field along b": 0.394, "field along c": 38.6, "mean": 18.0}}}, "largest_change_of_a_component_with_finer_meshes_and_sheets_in_r²SCAN": {"equal_mean_free_paths": {"1e-10_m3_C": 0.039, "percent_of_the_largest_component": 0.3}, "equal_relaxation_times": {"1e-10_m3_C": 0.012, "percent_of_the_largest_component": 0.1}}}, "copper_calculated_likewise": {"Hall_coefficient_at_295_K_1e-10_m3_C": {"with_the_phonons'_scattering": {"r²SCAN": -0.399, "PBEsol": -0.389, "RPBE": -0.477}, "equal_mean_free_paths": {"r²SCAN": -0.357, "PBEsol": -0.358, "LAK": -0.35, "HSE06": -0.375}, "equal_relaxation_times": {"r²SCAN": -0.452, "PBEsol": -0.453, "LAK": -0.444, "HSE06": -0.472}}, "transverse_magnetoresistance_at_100_T_nm_percent": {"r²SCAN": 0.027, "PBEsol": 0.027, "LAK": 0.027, "HSE06": 0.028}}, "structure_in_r²SCAN": {"conventional_cell": {"lengths_A": [6.5507, 3.9761, 7.1548], "angles_deg": [90.0, 90.0, 90.0]}, "primitive_vectors_A": [[6.5507, 0.0, 0.0], [0.0, 3.9761, 0.0], [0.0, 0.0, 7.1548]], "fractional_sites": [["Sc", 0.0062, 0.25, 0.1976], ["Sc", 0.4938, 0.75, 0.6976], ["Sc", 0.9938, 0.75, 0.8024], ["Sc", 0.5062, 0.25, 0.3024], ["Cu", 0.1604, 0.25, 0.5687], ["Cu", 0.3396, 0.75, 0.0687], ["Cu", 0.8396, 0.75, 0.4313], ["Cu", 0.6604, 0.25, 0.9313], ["Si", 0.2743, 0.25, 0.8945], ["Si", 0.2257, 0.75, 0.3945], ["Si", 0.7257, 0.75, 0.1055], ["Si", 0.7743, 0.25, 0.6055]]}, "notes_on_the_results": {"doubts": ["In r²SCAN its bands' parts of the mean Hall coefficient for equal paths nearly cancel, so unequal scattering could change even its sign."]}, "run_times": ["r²SCAN relaxation of the crystal, with a search for lower electronic states, in our DFT code (12 atoms): 202 s on 32 vCPUs (AMD EPYC).", "r²SCAN Fermi sheets at 295 K, with their orbits in a magnetic field, in our DFT code (12 atoms): 385 s on 16 vCPUs (Intel Xeon).", "r²SCAN Fermi sheets at 0 K, with their orbits in a magnetic field, in our DFT code, 2 runs (12 atoms): 23 to 116 s each on 16 vCPUs (AMD EPYC, Intel Xeon).", "PBEsol Fermi sheets at 295 K, with their orbits in a magnetic field, in our DFT code (12 atoms): 356 s on 16 vCPUs (AMD EPYC 9755).", "LAK Fermi sheets at 295 K, with their orbits in a magnetic field, in our DFT code (12 atoms): 317 s on 16 vCPUs (Intel Xeon).", "HSE06 Fermi sheets at 295 K, with their orbits in a magnetic field, in our DFT code (12 atoms): 632 s on 16 vCPUs (Intel Xeon).", "HSE06 Fermi sheets at 0 K, with their orbits in a magnetic field, in our DFT code (12 atoms): 221 s on 16 vCPUs (Intel Xeon)."]}